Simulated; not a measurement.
{"material": "amorphous SiO₂/largely crystalline HfO₂ with an oxide layer of 50% Li and 50% Ta", "family": "dipole layers between amorphous silica and largely crystalline hafnia", "design": {"dopant": "Li", "codopant": "Ta", "share": 50}, "added_cations_1e14_per_cm2": {"Li": 3.63, "Ta": 3.63}, "method": "Learned potentials made this structure. NEP89 quenched the two films, and PET-MAD relaxed them, and then, with every mass set to 25 u, melted the middle of the stack at 5000 K, held it at 3200 K for 4.5 ps, cooled it to 1400 K in 9 ps and then to 100 K, and relaxed it. r²SCAN at 500 eV (PAW, Γ point, dipole correction) then relaxed it for up to 12 steps, towards 0.12 eV/Å. Atoms tagged 0 stayed where the potentials put them, and those tagged 2 moved as one body. The undoped stacks' and crystalline oxides' values were calculated beforehand in the DFT code, with the same PAW files. A threshold shift is the vacuum step of a blank, which is the same stack with a layer of HfO₂, less this stack's.", "check_against_measurements": "This method missed its check: for six elements, differences between mean shifts were 0.32 V off, where 0.25 was allowed and predicting no change gives 0.44. That supports a large change's direction, and not its size. The other quantities are unchecked. No measured shift was compared for Li.", "limits": "There is no silicon channel, gate metal or fixed charge, and the layer was put at the interface by hand. The potentials have no explicit long-range electrostatics. PET-MAD's energies favour large dipoles more than r²SCAN's do, so it probably exaggerates differences between layers. The slab's free faces can set its gap. The melt's height is fixed by an assumed volume for each oxide, which the added thickness mostly repeats.", "note": "This is one small glass. Its step scatters from glass to glass by 0.6 to 1.2 V, depending on the layer, so only the mean of many is a prediction. A state's shares are as the DFT code divides it among the atoms, and another division would give other shares.", "zero_of_the_shifts": "The blank only adds HfO₂ to HfO₂, which should shift nothing, yet its vacuum step lies 0.26 ± 0.05 V from that of the stack with no layer, for an unknown cause. So the zero of these shifts is unsure by about that much, and those from the blank were mostly more negative than the measured ones.", "threshold_shift_of_all_cells_V": {"mean": -0.584, "standard_error": 0.069, "cells": 128, "mean_from_the_stack_with_no_layer": -0.319}, "r2SCAN": {"vacuum_step_hafnia_less_silica_eV": -0.575, "slab_gap_eV": 3.781, "highest_filled_state_shares": {"Si": 0.0, "O": 0.94, "Hf": 0.05, "Li": 0.0, "Ta": 0.0}, "lowest_empty_state_shares": {"Si": 0.01, "O": 0.35, "Hf": 0.08, "Li": 0.01, "Ta": 0.57}, "threshold_shift_V": -1.257, "largest_force_left_eV_per_angstrom": 0.112, "dopants": {"Li": {"effective_coordination_number": 2.92, "oxygen_bond_angstrom": 1.92, "share_of_its_oxygens_on_Si": 0.5, "share_of_its_oxygens_on_Hf": 0.83}, "Ta": {"effective_coordination_number": 5.22, "oxygen_bond_angstrom": 1.951, "share_of_its_oxygens_on_Si": 0.26, "share_of_its_oxygens_on_Hf": 0.79}}, "Si_O_Si_bridges": 42, "oxygens_on_one_Si": 13, "O_O_bonds": 0}, "structure_from_the_learned_potentials": {"cell_angstrom": [10.5, 10.5, 29.0], "elements": "Si O O O O Si O Si O O O O O O O O Si O O O O Si Si O Si Si Si Si O O O O O O O O O Si O O O Si Si O O O Si O Si Si Si Si O O Si O O O O O O O Si Si O O Si Si O Si O O Hf O O O Hf O O Hf O Hf Hf Hf O O O Hf Hf Hf O O O O O O O O O O O Hf O Hf Hf O O O Hf Hf O Hf O Hf O O O O O Hf Hf O O O O O Hf O O O O Hf Hf O Hf O O O O O O O Hf Hf O O Li O Ta O O O Ta Li Ta O Li Ta O O O O Li O", "tags": "11111001100110100000000001110111011111111100100110011011011010110000000121211111112121121212121212212222112111111121222221222111221221112222122211111111111111111111", "positions_angstrom": [[2.841, 0.573, 11.278], [6.945, 4.886, 12.048], [3.691, 1.845, 15.156], [2.562, 10.155, 12.591], [4.21, 0.047, 10.634], [8.188, 0.898, 7.013], [1.486, 5.811, 5.364], [6.847, 4.172, 10.598], [9.631, 9.718, 15.955], [5.612, 6.841, 7.361], [10.018, 4.666, 8.624], [9.247, 5.494, 12.994], [4.251, 1.376, 17.604], [2.063, 1.444, 7.984], [8.824, 9.098, 10.554], [3.98, 1.221, 6.036], [5.26, 0.381, 6.606], [0.76, 6.857, 7.68], [5.217, 0.581, 8.207], [10.128, 4.132, 6.117], [8.543, 2.496, 7.34], [6.962, 6.324, 8.159], [1.515, 7.2, 6.274], [6.756, 0.891, 6.201], [4.861, 9.972, 9.315], [1.707, 8.762, 12.838], [9.519, 2.302, 10.849], [9.682, 0.822, 16.267], [9.312, 0.175, 6.039], [3.492, 4.921, 11.444], [7.047, 6.827, 13.794], [2.361, 7.504, 11.907], [3.102, 7.544, 6.487], [8.101, 9.598, 13.062], [8.13, 3.122, 10.419], [3.051, 2.196, 11.421], [6.274, 9.374, 9.929], [10.497, 4.473, 13.039], [1.673, 0.115, 10.238], [10.355, 1.758, 9.517], [6.714, 5.402, 9.51], [4.166, 3.417, 11.615], [1.259, 4.335, 6.078], [4.125, 8.691, 8.622], [1.52, 5.808, 9.969], [7.865, 5.227, 7.294], [2.407, 1.551, 6.354], [0.181, 9.131, 12.399], [4.613, 3.147, 14.666], [0.943, 5.465, 8.501], [9.067, 4.085, 7.373], [7.767, 9.16, 9.33], [4.836, 3.171, 13.047], [0.387, 9.993, 7.904], [9.245, 9.824, 11.988], [1.889, 0.982, 18.593], [1.448, 0.438, 5.658], [9.288, 0.949, 11.716], [7.232, 3.999, 18.239], [7.754, 7.709, 8.592], [10.308, 3.297, 11.914], [8.077, 10.421, 8.358], [7.68, 5.358, 13.414], [2.203, 5.933, 11.424], [0.643, 8.482, 5.721], [5.111, 9.277, 6.282], [0.287, 9.986, 6.28], [4.492, 8.036, 7.165], [2.027, 2.975, 5.62], [0.948, 0.635, 8.905], [1.867, 4.512, 7.581], [1.834, 8.303, 14.4], [8.39, 9.675, 22.097], [5.834, 6.469, 19.623], [4.51, 9.668, 23.583], [0.45, 5.39, 18.424], [0.001, 0.971, 19.62], [5.751, 2.26, 19.718], [4.197, 7.276, 15.272], [5.76, 4.418, 19.552], [7.749, 7.973, 16.849], [4.796, 8.19, 19.471], [0.556, 0.913, 23.194], [2.317, 1.606, 16.767], [7.275, 0.926, 21.814], [8.47, 5.793, 20.003], [1.197, 8.306, 17.489], [5.807, 0.921, 23.208], [7.449, 3.178, 16.248], [3.148, 6.159, 22.103], [5.377, 3.628, 16.107], [1.701, 9.661, 23.622], [3.148, 2.744, 20.065], [4.51, 6.162, 23.585], [8.527, 2.448, 19.982], [1.702, 6.158, 23.622], [3.64, 4.496, 14.768], [6.955, 6.174, 23.636], [1.705, 2.66, 23.621], [3.351, 9.55, 20.03], [4.56, 4.418, 21.62], [0.558, 7.912, 23.198], [4.556, 0.916, 21.622], [0.557, 4.411, 23.197], [2.086, 4.335, 19.283], [5.901, 9.58, 15.473], [4.513, 2.67, 23.577], [5.747, 9.96, 19.196], [4.175, 5.374, 16.533], [0.859, 7.838, 19.647], [1.928, 3.612, 17.176], [7.27, 0.944, 19.18], [9.402, 3.926, 17.002], [9.251, 4.225, 19.143], [9.803, 0.925, 21.61], [2.4, 6.278, 20.001], [9.807, 7.92, 21.615], [4.56, 7.911, 21.625], [9.76, 9.675, 23.568], [5.807, 4.421, 23.21], [8.393, 6.174, 22.103], [2.126, 6.089, 16.234], [7.278, 7.923, 21.817], [6.956, 2.672, 23.63], [6.953, 9.672, 23.627], [8.494, 10.112, 19.984], [3.994, 0.968, 19.523], [9.56, 7.827, 18.74], [2.029, 0.911, 21.806], [9.761, 6.169, 23.576], [0.488, 3.053, 19.594], [8.391, 2.675, 22.099], [3.146, 9.662, 22.104], [9.402, 0.993, 17.889], [6.269, 7.572, 15.508], [0.668, 1.237, 15.844], [9.805, 4.423, 21.614], [2.034, 7.91, 21.813], [7.278, 4.428, 21.819], [2.03, 4.41, 21.808], [10.034, 6.511, 15.957], [9.763, 2.671, 23.57], [5.809, 7.918, 23.212], [3.146, 2.663, 22.099], [0.739, 9.666, 20.042], [4.083, 4.627, 18.474], [7.713, 7.145, 19.038], [6.09, 1.82, 14.747], [9.613, 8.079, 16.892], [6.759, 1.247, 17.189], [3.864, 7.736, 17.766], [7.579, 4.358, 14.654], [5.257, 0.716, 16.049], [7.114, 8.224, 12.454], [2.722, 8.249, 16.223], [0.354, 4.149, 14.61], [2.528, 5.918, 14.24], [0.514, 4.876, 16.409], [8.634, 1.684, 15.415], [5.994, 6.068, 16.673], [3.281, 10.03, 16.19], [1.302, 5.353, 12.639], [7.645, 0.64, 14.08], [5.422, 3.36, 10.56]]}, "structure_after_r2SCAN": {"cell_angstrom": [10.5, 10.5, 29.0], "elements": "Si O O O O Si O Si O O O O O O O O Si O O O O Si Si O Si Si Si Si O O O O O O O O O Si O O O Si Si O O O Si O Si Si Si Si O O Si O O O O O O O Si Si O O Si Si O Si O O Hf O O O Hf O O Hf O Hf Hf Hf O O O Hf Hf Hf O O O O O O O O O O O Hf O Hf Hf O O O Hf Hf O Hf O Hf O O O O O Hf Hf O O O O O Hf O O O O Hf Hf O Hf O O O O O O O Hf Hf O O Li O Ta O O O Ta Li Ta O Li Ta O O O O Li O", "tags": "11111001100110100000000001110111011111111100100110011011011010110000000121211111112121121212121212212222112111111121222221222111221221112222122211111111111111111111", "positions_angstrom": [[2.795, 0.525, 11.269], [6.807, 4.721, 11.938], [3.417, 1.547, 14.897], [2.52, 10.076, 12.564], [4.182, 0.048, 10.62], [8.188, 0.898, 7.013], [1.486, 5.811, 5.364], [6.729, 4.077, 10.473], [9.32, 9.365, 15.672], [5.612, 6.841, 7.361], [10.018, 4.666, 8.624], [9.088, 5.387, 12.882], [3.931, 1.105, 17.355], [2.063, 1.444, 7.984], [8.85, 9.063, 10.47], [3.98, 1.221, 6.036], [5.26, 0.381, 6.606], [0.76, 6.857, 7.68], [5.217, 0.581, 8.207], [10.128, 4.132, 6.117], [8.543, 2.496, 7.34], [6.962, 6.324, 8.159], [1.515, 7.2, 6.274], [6.756, 0.891, 6.201], [4.861, 9.972, 9.315], [1.606, 8.708, 12.746], [9.412, 2.253, 10.727], [9.401, 0.465, 15.988], [9.312, 0.175, 6.039], [3.418, 4.882, 11.44], [6.872, 6.631, 13.679], [2.297, 7.475, 11.831], [3.102, 7.544, 6.487], [7.994, 9.518, 12.915], [8.01, 3.032, 10.258], [2.933, 2.158, 11.357], [6.271, 9.378, 9.919], [10.359, 4.393, 12.89], [1.64, 0.066, 10.222], [10.318, 1.728, 9.444], [6.646, 5.37, 9.458], [4.07, 3.362, 11.515], [1.259, 4.335, 6.078], [4.125, 8.691, 8.622], [1.51, 5.791, 9.946], [7.865, 5.227, 7.294], [2.407, 1.551, 6.354], [0.115, 9.146, 12.304], [4.353, 2.874, 14.488], [0.943, 5.465, 8.501], [9.067, 4.085, 7.373], [7.756, 9.159, 9.309], [4.768, 3.062, 12.919], [0.387, 9.993, 7.904], [9.173, 9.8, 11.904], [1.554, 0.602, 18.299], [1.448, 0.438, 5.658], [9.175, 0.923, 11.619], [6.908, 3.617, 17.996], [7.754, 7.709, 8.592], [10.218, 3.28, 11.714], [8.077, 10.421, 8.358], [7.53, 5.171, 13.308], [2.139, 5.899, 11.41], [0.643, 8.482, 5.721], [5.111, 9.277, 6.282], [0.287, 9.986, 6.28], [4.492, 8.036, 7.165], [2.027, 2.975, 5.62], [0.948, 0.635, 8.905], [1.867, 4.512, 7.581], [1.578, 8.138, 14.262], [7.963, 9.275, 21.819], [5.468, 6.095, 19.398], [4.082, 9.268, 23.305], [0.114, 5.039, 18.238], [-0.347, 0.611, 19.356], [5.373, 1.896, 19.498], [3.871, 6.944, 15.052], [5.447, 4.039, 19.342], [7.407, 7.682, 16.679], [4.446, 7.806, 19.244], [0.128, 0.514, 22.916], [2.005, 1.281, 16.495], [6.848, 0.526, 21.536], [8.047, 5.394, 19.733], [0.867, 7.987, 17.269], [5.38, 0.521, 22.929], [7.177, 2.856, 16.026], [2.72, 5.759, 21.825], [5.12, 3.351, 15.899], [1.273, 9.261, 23.343], [2.76, 2.334, 19.801], [4.082, 5.763, 23.306], [8.165, 2.055, 19.709], [1.275, 5.758, 23.344], [3.307, 4.164, 14.616], [6.528, 5.775, 23.357], [1.278, 2.26, 23.342], [2.943, 9.132, 19.744], [4.132, 4.019, 21.341], [0.13, 7.512, 22.92], [4.128, 0.516, 21.344], [0.13, 4.011, 22.919], [1.761, 3.95, 19.051], [5.567, 9.264, 15.237], [4.085, 2.271, 23.298], [5.323, 9.612, 18.916], [3.875, 5.069, 16.368], [0.521, 7.481, 19.403], [1.59, 3.264, 16.966], [6.869, 0.571, 18.952], [9.115, 3.569, 16.778], [8.909, 3.85, 18.911], [9.375, 0.526, 21.332], [2.089, 5.901, 19.739], [9.38, 7.52, 21.336], [4.133, 7.511, 21.347], [9.333, 9.275, 23.29], [5.379, 4.021, 22.931], [7.966, 5.775, 21.825], [1.804, 5.788, 16.05], [6.85, 7.523, 21.539], [6.528, 2.272, 23.351], [6.525, 9.272, 23.348], [8.06, 9.703, 19.706], [3.593, 0.567, 19.238], [9.236, 7.43, 18.51], [1.602, 0.511, 21.528], [9.334, 5.769, 23.298], [0.142, 2.669, 19.348], [7.964, 2.276, 21.82], [2.718, 9.262, 21.826], [9.139, 0.608, 17.608], [5.934, 7.275, 15.338], [0.388, 0.868, 15.535], [9.377, 4.023, 21.335], [1.606, 7.51, 21.535], [6.85, 4.028, 21.54], [1.602, 4.011, 21.53], [9.686, 6.176, 15.781], [9.336, 2.271, 23.292], [5.381, 7.518, 22.934], [2.718, 2.263, 21.821], [0.347, 9.301, 19.805], [3.762, 4.242, 18.254], [7.362, 6.768, 18.728], [5.812, 1.53, 14.543], [9.275, 7.763, 16.678], [6.458, 0.904, 16.957], [3.571, 7.326, 17.525], [7.399, 4.115, 14.487], [4.959, 0.412, 15.825], [7.088, 8.063, 12.425], [2.413, 7.945, 16.047], [0.144, 3.893, 14.407], [2.345, 5.677, 14.141], [0.213, 4.569, 16.228], [8.356, 1.374, 15.181], [5.693, 5.758, 16.488], [3.012, 9.718, 16.024], [1.158, 5.322, 12.564], [7.347, 0.514, 13.815], [5.278, 3.307, 10.401]]}, "run_times": ["melt and quench of 2 cells with the learned potential PET-MAD, 64 runs (164 atoms): 1,994 to 6,087 s each on 4 vCPUs (AMD EPYC, Intel Xeon).", "r²SCAN relaxation, 128 runs (164 atoms): 133 to 857 s each on 16 vCPUs (AMD EPYC, Intel Xeon).", "HSE06 single point, 4 runs (164 atoms): 592 to 781 s each on 16 vCPUs (AMD EPYC, Intel Xeon)."]}